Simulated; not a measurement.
{"formula": "KAmHfZrO6", "space_group": "Cm", "property": "relaxed structure and formation energy", "method": {"name": "r²SCAN", "program": "dft", "known_error": "On compounds of Pa to Cm in our tests, with or without rVV10, it missed over 50 measured formation enthalpies by 0.07 to 0.08 eV per atom and 147 volumes by 2.2% on average."}, "notes": ["DFT took every step of the relaxation. No distortion of lower symmetry was looked for, except any that an order of spins or orbitals brings, so the crystal may be unstable against one.", "The values with spin–orbit coupling rest on a further run, with no atom moved and the spins started along c. All the others leave it out. With Pa to Cm we haven't tested the coupling's effect on the formation energy against measurement, and it can differ much between functionals and between programs.", "The hull is built from a list of measured and predicted phases of these elements, in the same method. Most of those were relaxed by a learned potential and then loosely by DFT, which in a few left the potential's cell as it was.", "In our tests the cohesive energies of 22 transition metals missed by 0.4 eV per atom on average, and a compound carries its elements' errors in proportion.", "In our tests the cohesive energies of Th to Cm missed by up to 1 eV per atom.", "The density takes Am's mass number as 243.", "A label such as O1 counts that element's sites, in the structure's order.", "Nearly all the compounds of Am from which the hull is built are copies of like elements' compounds, so a missing competing phase is likelier than usual.", "A partly filled 5f shell has several states in r²SCAN, and a calculation can end in one that is up to 0.1 eV per atom above the lowest, with another gap and another ranking of the magnetic orders. An order of the 5f electrons can distort a crystal far more here than it really does: in our tests it strained a cubic one by 3.5%. In our tests against measurement, r²SCAN bound trivalent americium too weakly, by about 0.8 eV for each Am atom, and tetravalent by 0.4. So it can make americium divalent where it really isn't.", "The moments on americium are the spins alone, without the orbital moment. In trivalent americium, the usual kind, the orbital moment cancels the spin, so americium may really have no moment.", "Americium has no stable isotope, so this crystal is radioactive.", "Its two gaps alone don't show whether spin–orbit coupling has inverted the bands.", "With spin–orbit coupling a gap in r²SCAN is usually too narrow, unless the bands are inverted, so it needn't be nearer the real one than the gap without.", "r²SCAN can choose the wrong magnetic order, or give one to a crystal that really has none."], "caution": "Some of these results are doubtful; see the notes after them.", "structure": {"cell": {"a": 10.13, "b": 5.814, "c": 5.851, "beta": 125.19}, "sites": [["K", "2a", 0, 0, 0], ["Am", "2a", 0.4491, 0, 0.4261], ["Hf", "2a", 0.7539, 0, 0.2586], ["Zr", "2a", 0.2516, 0, 0.7474], ["O", "2a", 0.0128, 0, 0.4764], ["O", "2a", 0.5162, 0, 0.1061], ["O", "4b", 0.2519, 0.2422, 0.0164], ["O", "4b", 0.3046, 0.2338, 0.5406]], "relaxed_in": "r²SCAN", "before_relaxation": {"source": "a guess, made by putting other elements into another crystal's structure, with its cell estimated from like compounds, by learned potentials and a fit to DFT's volumes", "space_group": "F-43m", "cell": {"a": 8.245}, "sites": [["K", "4a", 0, 0, 0], ["Am", "4b", 0.5, 0.5, 0.5], ["Hf", "4c", 0.25, 0.25, 0.25], ["Zr", "4d", 0.75, 0.75, 0.75], ["O", "24g", 0.0005, 0.25, 0.25]]}}, "values": {"formation_energy_eV_per_atom": -3.297, "energy_above_hull_meV_per_atom": 67, "cohesive_energy_eV_per_atom": 6.52, "band_gap_eV": 0.76, "gap_is_direct": false, "least_direct_gap_eV": 0.78, "density_g_per_cm3": 7.64, "volume_Å3_per_atom": 14.08, "magnetic_order": "ferromagnetic", "kind_of_order_is_decided_in_this_method": true, "net_moment_μB_per_formula_unit": 6.0, "formation_energy_with_spin_orbit_eV_per_atom": -3.306, "band_gap_with_spin_orbit_eV": 0.49, "dimensions_of_bonding": 3, "is_polar": true, "nearest_neighbours_Å": {"Zr–O": 1.99, "Hf–O": 2.03, "Am–O": 2.33, "K–O": 2.71}, "neighbours": {"K": "12 O at 2.71 to 3.18 Å [distorted KO₁₂ cuboctahedron]", "Am": "7 O (5 at 2.33 to 2.49 and 2 at 2.96 Å) [2 more O at 3.37 Å]", "Hf": "6 O at 2.03 to 2.16 Å [HfO₆ octahedron, angles 83 to 99°]", "Zr": "6 O at 1.99 to 2.26 Å [ZrO₆ octahedron, uneven bonds, angles 79 to 98°]", "O1": "1 Zr at 1.99 Å, 1 Hf at 2.16 Å (Zr–O–Hf 168°), 2 K at 2.71 and 3.14 Å and 2 Am at 2.96 Å", "O2 and O3": "1 Hf at 2.03 to 2.05 Å, 1 Zr at 2.11 to 2.26 Å, 1 Am at 2.33 to 2.49 Å and 2 K at 2.87 to 2.97 Å", "O4": "1 Zr at 2.09 Å, 1 Hf at 2.10 Å (Zr–O–Hf 155°), 1 Am at 2.36 Å and 2 K at 2.72 and 3.18 Å"}, "shortest_distances_of_other_pairs_Å": {"Am–Zr": 3.26, "Am–Hf": 3.33, "K–Hf": 3.55, "K–Zr": 3.56, "K–Am": 3.72}, "lowest_mixture_of_other_formulas": [{"formula": "K4Zr5O12", "space_group": "P-3m1", "share_of_atoms": 0.42, "formation_energy_eV_per_atom": -3.19, "structure_is_from": "the Materials Project"}, {"formula": "Am2Hf2O7", "space_group": "Fd-3m", "share_of_atoms": 0.412, "formation_energy_eV_per_atom": -3.595, "structure_is_by_analogy": true}, {"formula": "K4Hf5O12", "space_group": "P-3m1", "share_of_atoms": 0.105, "formation_energy_eV_per_atom": -3.237, "structure_is_from": "the Materials Project"}, {"formula": "Am2O3", "space_group": "Ia-3", "share_of_atoms": 0.062, "formation_energy_eV_per_atom": -3.215}], "energy_above_that_mixture_meV_per_atom": 67}, "notes_on_the_results": {"notes": ["The crystal's relaxation began in space group F-43m with 10 atoms in the primitive cell, and didn't keep that symmetry.", "Through its 7 O, Am shares faces with 2 Hf and 1 Zr, an edge with 1 Zr, and corners with 2 Am, 1 Hf and 2 Zr. Through its 6 O, Hf shares faces with 2 Am, and corners with 1 Am and 6 Zr. Through its 6 O, Zr shares a face with 1 Am, an edge with 1 Am, and corners with 2 Am and 6 Hf. That count leaves out K.", "The formation energy is relative to bcc K, distorted double hcp Am (antiferromagnetic in r²SCAN, unlike the real metal), hcp Hf, ω-Zr (lower in r²SCAN than its usual form) and O₂ molecules.", "Another structure of this formula, one built by analogy with a form of KSmHfZrO₆, in space group F-43m, lies 102 meV per atom above the crystal.", "The starting structure's symmetry leaves electrons in a partly filled degenerate level, so strains that split it were tried too, and led to this state.", "Spin–orbit coupling, which the search of orders leaves out, splits an f shell's levels by itself, so the real crystal may gain nothing by distorting.", "The band gap is indirect, from a point near k = (0.96, 0.29, −0.5) to a point near k = (0.02, 0.46, 0.49). At their nearest, the two edges' k-points lie 0.27 Å⁻¹ apart. Both edges of the gap belong to the majority spin. The least direct gap within one spin lies at a point near k = (0.96, 0.42, −0.5). r²SCAN puts the filled 5f levels of americium too high and the empty ones too low, so the real gap may be much wider than r²SCAN's, as it was by 1.5 to 2 eV in our tests of three dioxides. Here k is in the reciprocal axes of the conventional cell."]}, "run_times": {"relaxation_and_ground_state": ["r²SCAN single point, 31 runs (spin-polarised): from 7 s (10 atoms, 128 k-points, light settings) to 1.7 min (10 atoms, 1,024 k-points) on 4 vCPUs, summing to 20 min.", "r²SCAN single point, 13 runs (spin-polarised): from 13 s (20 atoms, 50 k-points, light settings) to 9.7 min (40 atoms, 256 k-points) on 16 vCPUs, summing to 33 min.", "r²SCAN relaxation, 6 runs (spin-polarised): from 29 s (10 atoms, 7×7×7 k-mesh, 4 steps) to 52 min (40 atoms, 36 k-points, 27 steps) on 16 vCPUs (Intel Xeon), summing to 1.7 h.", "r²SCAN single point with band energies, 2 runs (10 atoms, 8×8×8 k-mesh, spin-polarised): 61 s (bands at 241 k-points) and 90 s (bands at 45 k-points) on 16 vCPUs.", "r²SCAN single point with band energies (10 atoms, 72 k-points, bands at 20 k-points, spin-polarised): 89 s on 4 vCPUs (Intel Xeon).", "r²SCAN+SOC single point with band energies, 2 runs (10 atoms, 72 k-points): 96 s (bands at 20 k-points) and 7.8 min (with a search for the band edges over many further k-points) on 16 vCPUs (Intel Xeon).", "Together these used 41 vCPU-hours."]}}